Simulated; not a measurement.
{"formula": "Sc2Cu2In", "space_group": "P4/mbm", "property": "electron–phonon coupling and superconductivity", "method": {"name": "An attempt at harmonic phonons and their coupling to the electrons by linear response in r²SCAN, without spin–orbit coupling", "program": "dft", "known_error": "In our tests, several metals that have been made had an imaginary phonon in PBEsol, and of the 48 that didn't, three had one in r²SCAN."}, "structure": {"cell": {"a": 7.209, "c": 3.444}, "sites": [["Sc", "4g", 0.1681, 0.6681, 0], ["Cu", "4h", 0.377, 0.877, 0.5], ["In", "2b", 0, 0, 0.5]], "relaxed_in": "r²SCAN", "starting_structure": "a calculated one from the Materials Project"}, "values": {"electron_phonon_coupling_lambda": null, "superconducting_temperature_K": null}, "ground_state": {"method": "r²SCAN", "program": "dft", "energy_above_hull_meV_per_atom": 0, "magnetic_order": "none"}, "notes_on_the_results": {"notes": ["No value is given. In r²SCAN it has an imaginary harmonic phonon, of 5.4i meV at q = (0, 0, 0.5) in the reciprocal axes of the cell that is given. The crystal may distort, or be held by its atoms' own motion, or the functional may be wrong. In that phonon, Cu has 74% of the atoms' mean square displacement and Sc 26%. That displacement is 74% along c and 26% in the plane of a and b. Of the mean square motion between Cu and its nearest neighbours (Sc and Cu), 4% is along the bonds and the rest across them. The run stops at the first phonon past about 2.5i meV, so any that it hadn't reached may be more strongly imaginary."]}, "run_times": {"this_property": ["r²SCAN single point, 2 runs (10 atoms): 8 s (72 k-points) and 17 s (504 k-points) on 4 vCPUs (AMD EPYC).", "r²SCAN relaxation (10 atoms, 275 k-points, 2 steps): 7 s on 16 vCPUs (AMD EPYC).", "r²SCAN DFPT electron–phonon coupling with its ground state, Boltzmann resistivity and Eliashberg equations, stopped early after an imaginary phonon (10 atoms, 216 k-points, 8-point q-mesh): 19 min on 60 vCPUs (AMD EPYC).", "Together these used 20 vCPU-hours."]}}